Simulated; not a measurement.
{"material": "amorphous SiO₂/largely crystalline HfO₂ with an oxide layer of 75% Nb and 25% Th", "family": "dipole layers between amorphous silica and largely crystalline hafnia", "design": {"dopant": "Nb", "codopant": "Th", "share": 25}, "added_cations_1e14_per_cm2": {"Nb": 5.44, "Th": 1.81}, "method": "Learned potentials made this structure. NEP89 quenched the two films, and PET-MAD relaxed them, and then, with every mass set to 25 u, melted the middle of the stack at 5000 K, held it at 3200 K for 4.5 ps, cooled it to 1400 K in 9 ps and then to 100 K, and relaxed it. r²SCAN at 500 eV (PAW, Γ point, dipole correction) then relaxed it for up to 12 steps, towards 0.12 eV/Å. Atoms tagged 0 stayed where the potentials put them, and those tagged 2 moved as one body. The undoped stacks' and crystalline oxides' values were calculated beforehand in the DFT code, with the same PAW files. A threshold shift is the vacuum step of a blank, which is the same stack with a layer of HfO₂, less this stack's.", "check_against_measurements": "This method missed its check: for six elements, differences between mean shifts were 0.32 V off, where 0.25 was allowed and predicting no change gives 0.44. That supports a large change's direction, and not its size. The other quantities are unchecked. No measured shift was compared for Nb. No measured shift was compared for Th.", "limits": "There is no silicon channel, gate metal or fixed charge, and the layer was put at the interface by hand. The potentials have no explicit long-range electrostatics. PET-MAD's energies favour large dipoles more than r²SCAN's do, so it probably exaggerates differences between layers. The slab's free faces can set its gap. The melt's height is fixed by an assumed volume for each oxide, which the added thickness mostly repeats.", "note": "This is one small glass. Its step scatters from glass to glass by 0.6 to 1.2 V, depending on the layer, so only the mean of many is a prediction. A state's shares are as the DFT code divides it among the atoms, and another division would give other shares.", "zero_of_the_shifts": "The blank only adds HfO₂ to HfO₂, which should shift nothing, yet its vacuum step lies 0.26 ± 0.05 V from that of the stack with no layer, for an unknown cause. So the zero of these shifts is unsure by about that much, and those from the blank were mostly more negative than the measured ones. This layer's mean shift is negative from the blank and positive from the stack with no layer, so the calculation doesn't show which way it moves a threshold.", "threshold_shift_of_all_cells_V": {"mean": -0.131, "standard_error": 0.058, "cells": 126, "mean_from_the_stack_with_no_layer": 0.15}, "r2SCAN": {"vacuum_step_hafnia_less_silica_eV": -1.371, "slab_gap_eV": 3.642, "highest_filled_state_shares": {"O": 0.94, "Si": 0.0, "Hf": 0.04, "Nb": 0.01, "Th": 0.01}, "lowest_empty_state_shares": {"O": 0.33, "Si": 0.01, "Hf": 0.01, "Nb": 0.63, "Th": 0.03}, "threshold_shift_V": -0.47, "largest_force_left_eV_per_angstrom": 0.088, "dopants": {"Nb": {"effective_coordination_number": 4.83, "oxygen_bond_angstrom": 1.926, "share_of_its_oxygens_on_Si": 0.38, "share_of_its_oxygens_on_Hf": 0.21}, "Th": {"effective_coordination_number": 7.21, "oxygen_bond_angstrom": 2.434, "share_of_its_oxygens_on_Si": 0.0, "share_of_its_oxygens_on_Hf": 0.42}}, "Si_O_Si_bridges": 42, "oxygens_on_one_Si": 12, "O_O_bonds": 0}, "structure_from_the_learned_potentials": {"cell_angstrom": [10.5, 10.5, 30.0], "elements": "O Si O Si O O Si Si O Si O Si O O O O Si O O O O Si Si O O O Si O O O O O Si O O O O Si O O O O Si O O Si Si Si O O O Si O O Si O O O O O O Si Si O O O O O Si Si Si Si O Hf O O Hf O O O Hf Hf O O O Hf O Hf O Hf O O Hf O O O O Hf O O O O O Hf Hf O O Hf Hf O O Hf Hf O Hf O O Hf O O O O O O O O Hf O Hf O Hf O O O O O O Hf O O O Hf Hf Hf O O O O O Nb O O Nb O O Nb Nb O Nb O O O O Th O O O Nb Th O O", "tags": "001110000111110001010111100110010101011101101011111100110110000000000011112222222112121111212222121111112121222222222121111222211122121211112111111111111111111111111111111", "positions_angstrom": [[10.264, 2.8, 5.531], [2.263, 7.018, 7.075], [3.55, 5.063, 12.978], [6.325, 1.568, 11.99], [4.19, 9.023, 10.041], [3.798, 2.827, 8.32], [10.419, 5.594, 7.571], [8.931, 3.667, 6.04], [3.517, 6.931, 6.072], [4.972, 5.687, 13.542], [4.038, 1.159, 10.119], [3.342, 2.604, 9.84], [5.967, 3.04, 11.258], [3.976, 7.752, 16.662], [2.628, 7.058, 8.656], [5.298, 7.05, 7.896], [6.586, 6.3, 8.488], [1.61, 0.959, 16.466], [7.691, 7.498, 8.553], [9.106, 6.686, 10.787], [1.378, 5.684, 6.892], [2.709, 1.081, 17.659], [3.971, 8.163, 15.114], [9.036, 2.309, 9.889], [0.508, 0.28, 11.106], [4.754, 1.205, 6.379], [3.985, 2.627, 6.716], [7.933, 1.685, 12.231], [10.357, 2.699, 12.047], [5.816, 10.239, 8.349], [1.142, 0.468, 6.161], [4.764, 7.196, 14.05], [9.658, 3.0, 8.601], [9.52, 9.515, 16.039], [2.437, 2.69, 6.167], [1.367, 5.367, 11.523], [10.167, 6.987, 8.347], [6.632, 4.559, 11.22], [3.596, 4.055, 10.559], [0.713, 5.441, 17.359], [7.506, 3.908, 5.253], [1.626, 8.458, 10.595], [5.056, 10.404, 9.851], [3.308, 9.922, 7.471], [8.216, 4.215, 11.431], [5.055, 7.336, 6.309], [0.562, 9.578, 10.053], [9.085, 7.555, 9.409], [6.413, 5.505, 9.911], [9.465, 4.832, 19.321], [9.544, 9.025, 9.877], [2.984, 5.248, 11.466], [1.452, 8.335, 6.567], [1.031, 9.946, 8.568], [3.041, 7.864, 10.022], [1.809, 2.354, 10.286], [5.306, 8.948, 6.085], [3.571, 6.683, 10.989], [6.125, 5.503, 12.437], [5.923, 6.235, 5.443], [10.247, 4.506, 8.753], [1.723, 9.815, 7.146], [6.281, 4.722, 6.015], [6.855, 5.044, 7.504], [4.933, 3.802, 6.087], [8.547, 2.899, 7.422], [9.44, 5.187, 6.35], [0.447, 2.175, 8.016], [0.943, 2.064, 6.446], [4.836, 10.209, 7.044], [1.077, 1.718, 11.576], [8.87, 2.725, 11.449], [8.341, 5.989, 17.251], [9.464, 6.45, 20.617], [0.713, 6.402, 24.683], [0.708, 8.843, 24.745], [9.462, 2.455, 24.322], [2.458, 6.451, 22.724], [4.208, 6.4, 24.682], [2.46, 1.203, 22.74], [2.458, 7.697, 24.314], [2.318, 6.82, 17.351], [6.16, 0.266, 10.985], [9.459, 9.176, 22.931], [8.515, 2.277, 19.252], [5.961, 2.455, 24.322], [4.14, 0.166, 21.111], [4.356, 4.046, 19.239], [7.719, 5.218, 21.095], [5.738, 1.379, 20.609], [5.956, 6.455, 22.724], [2.644, 2.463, 18.613], [0.712, 5.038, 23.206], [2.459, 3.921, 22.925], [7.71, 8.844, 24.747], [0.71, 3.6, 24.741], [7.656, 0.168, 21.054], [9.459, 7.699, 24.315], [0.666, 2.449, 20.408], [4.001, 2.689, 20.748], [2.47, 7.816, 19.174], [4.226, 5.491, 20.995], [9.676, 10.37, 18.96], [9.517, 1.165, 20.523], [4.21, 10.29, 23.222], [0.788, 10.44, 21.05], [9.462, 6.451, 22.728], [2.327, 6.486, 20.666], [7.711, 10.291, 23.225], [5.961, 3.926, 22.927], [7.711, 1.158, 24.699], [2.46, 2.453, 24.323], [0.71, 10.29, 23.223], [9.463, 3.921, 22.923], [7.713, 5.038, 23.204], [0.713, 1.156, 24.699], [4.208, 8.842, 24.743], [0.775, 3.97, 18.93], [4.211, 1.156, 24.698], [7.604, 8.684, 17.618], [0.676, 7.759, 20.964], [5.45, 8.166, 19.865], [7.862, 7.715, 20.624], [5.961, 9.18, 22.935], [7.713, 3.6, 24.737], [5.96, 1.207, 22.74], [5.959, 7.698, 24.314], [2.573, 5.223, 19.001], [7.02, 9.226, 19.437], [7.992, 3.395, 16.834], [4.209, 5.037, 23.206], [2.459, 9.176, 22.932], [4.19, 3.925, 17.184], [9.461, 1.202, 22.742], [6.03, 0.346, 19.01], [7.708, 6.403, 24.677], [4.151, 0.814, 17.019], [2.459, 1.328, 20.588], [0.804, 5.202, 21.007], [10.486, 2.896, 17.514], [4.209, 3.598, 24.739], [0.81, 9.063, 19.392], [7.666, 4.143, 18.629], [6.11, 6.5, 20.622], [2.241, 0.069, 18.88], [0.616, 10.379, 14.188], [6.096, 3.003, 19.424], [0.19, 7.789, 13.132], [0.955, 8.299, 17.036], [10.317, 6.249, 12.225], [9.874, 7.601, 18.9], [9.949, 2.11, 15.061], [1.278, 1.733, 14.712], [9.852, 7.049, 15.425], [5.568, 1.354, 13.384], [5.082, 0.879, 15.256], [9.129, 7.687, 17.126], [9.698, 5.177, 13.504], [3.546, 4.1, 15.502], [2.389, 8.357, 14.717], [3.553, 2.183, 14.96], [2.726, 5.74, 15.663], [1.501, 3.62, 15.069], [8.865, 1.204, 16.972], [5.226, 4.664, 14.767], [1.993, 1.674, 12.892], [6.743, 1.044, 15.961], [0.509, 8.713, 14.941], [9.858, 4.556, 15.82], [4.719, 9.597, 14.877], [5.956, 5.397, 18.931]]}, "structure_after_r2SCAN": {"cell_angstrom": [10.5, 10.5, 30.0], "elements": "O Si O Si O O Si Si O Si O Si O O O O Si O O O O Si Si O O O Si O O O O O Si O O O O Si O O O O Si O O Si Si Si O O O Si O O Si O O O O O O Si Si O O O O O Si Si Si Si O Hf O O Hf O O O Hf Hf O O O Hf O Hf O Hf O O Hf O O O O Hf O O O O O Hf Hf O O Hf Hf O O Hf Hf O Hf O O Hf O O O O O O O O Hf O Hf O Hf O O O O O O Hf O O O Hf Hf Hf O O O O O Nb O O Nb O O Nb Nb O Nb O O O O Th O O O Nb Th O O", "tags": "001110000111110001010111100110010101011101101011111100110110000000000011112222222112121111212222121111112121222222222121111222211122121211112111111111111111111111111111111", "positions_angstrom": [[10.264, 2.8, 5.531], [2.263, 7.018, 7.075], [3.643, 5.052, 12.973], [6.438, 1.481, 12.001], [4.209, 9.015, 10.033], [3.798, 2.827, 8.32], [10.419, 5.594, 7.571], [8.931, 3.667, 6.04], [3.517, 6.931, 6.072], [5.124, 5.432, 13.556], [4.099, 1.156, 10.125], [3.394, 2.594, 9.848], [6.064, 2.952, 11.269], [4.244, 7.591, 16.747], [2.628, 7.058, 8.656], [5.298, 7.05, 7.896], [6.586, 6.3, 8.488], [1.884, 0.642, 16.554], [7.691, 7.498, 8.553], [9.131, 6.643, 10.786], [1.378, 5.684, 6.892], [3.033, 0.745, 17.69], [4.26, 7.882, 15.178], [9.066, 2.249, 9.867], [0.545, 0.271, 11.106], [4.754, 1.205, 6.379], [3.985, 2.627, 6.716], [8.047, 1.617, 12.228], [10.436, 2.684, 12.016], [5.816, 10.239, 8.349], [1.142, 0.468, 6.161], [5.126, 6.874, 14.246], [9.658, 3.0, 8.601], [9.876, 9.183, 15.951], [2.437, 2.69, 6.167], [1.437, 5.302, 11.528], [10.167, 6.987, 8.347], [6.716, 4.478, 11.174], [3.677, 4.034, 10.574], [1.066, 5.147, 17.403], [7.506, 3.908, 5.253], [1.648, 8.452, 10.592], [5.09, 10.386, 9.859], [3.308, 9.922, 7.471], [8.31, 4.163, 11.38], [5.055, 7.336, 6.309], [0.575, 9.561, 10.055], [9.09, 7.538, 9.425], [6.452, 5.457, 9.894], [9.843, 4.519, 19.349], [9.557, 9.006, 9.899], [3.063, 5.235, 11.474], [1.452, 8.335, 6.567], [1.031, 9.946, 8.568], [3.059, 7.857, 10.022], [1.86, 2.341, 10.272], [5.306, 8.948, 6.085], [3.607, 6.676, 10.976], [6.24, 5.393, 12.408], [5.923, 6.235, 5.443], [10.247, 4.506, 8.753], [1.723, 9.815, 7.146], [6.281, 4.722, 6.015], [6.855, 5.044, 7.504], [4.933, 3.802, 6.087], [8.547, 2.899, 7.422], [9.44, 5.187, 6.35], [0.447, 2.175, 8.016], [0.943, 2.064, 6.446], [4.836, 10.209, 7.044], [1.152, 1.694, 11.568], [8.952, 2.665, 11.427], [8.752, 5.716, 17.227], [9.852, 6.116, 20.649], [1.104, 6.048, 24.717], [1.099, 8.49, 24.778], [9.854, 2.102, 24.355], [2.85, 6.098, 22.758], [4.6, 6.047, 24.715], [2.851, 0.85, 22.774], [2.85, 7.344, 24.347], [2.651, 6.538, 17.412], [6.219, 0.207, 10.979], [9.85, 8.822, 22.965], [8.876, 1.958, 19.357], [6.353, 2.102, 24.356], [4.529, -0.181, 21.144], [4.736, 3.698, 19.249], [8.102, 4.855, 21.124], [6.127, 1.021, 20.64], [6.348, 6.102, 22.757], [2.988, 2.135, 18.626], [1.103, 4.685, 23.24], [2.851, 3.568, 22.958], [8.102, 8.49, 24.78], [1.101, 3.247, 24.774], [8.041, -0.21, 21.082], [9.851, 7.346, 24.348], [1.047, 2.104, 20.437], [4.368, 2.341, 20.754], [2.833, 7.488, 19.23], [4.612, 5.134, 21.033], [10.103, 10.086, 18.966], [9.91, 0.825, 20.557], [4.601, 9.937, 23.256], [1.173, 10.09, 21.099], [9.854, 6.098, 22.761], [2.718, 6.135, 20.701], [8.102, 9.938, 23.258], [6.353, 3.573, 22.961], [8.102, 0.805, 24.733], [2.852, 2.1, 24.356], [1.101, 9.937, 23.257], [9.855, 3.568, 22.956], [8.104, 4.684, 23.237], [1.104, 0.803, 24.733], [4.599, 8.488, 24.776], [1.15, 3.644, 18.954], [4.602, 0.802, 24.732], [8.072, 8.439, 17.662], [1.059, 7.406, 21.021], [5.823, 7.805, 19.896], [8.238, 7.355, 20.65], [6.352, 8.826, 22.968], [8.105, 3.247, 24.771], [6.352, 0.854, 22.774], [6.35, 7.344, 24.347], [2.975, 4.898, 19.013], [7.388, 8.873, 19.474], [8.35, 3.061, 16.9], [4.601, 4.684, 23.239], [2.85, 8.823, 22.965], [4.652, 3.484, 17.198], [9.852, 0.849, 22.775], [6.434, 0.014, 19.033], [8.099, 6.05, 24.711], [4.476, 0.482, 17.027], [2.843, 0.99, 20.623], [1.202, 4.85, 21.033], [10.809, 2.599, 17.562], [4.6, 3.245, 24.772], [1.192, 8.733, 19.453], [8.046, 3.783, 18.716], [6.491, 6.142, 20.654], [2.633, -0.272, 18.927], [1.154, 10.094, 14.208], [6.472, 2.664, 19.492], [0.299, 7.616, 13.106], [1.264, 8.012, 17.091], [10.337, 6.088, 12.205], [10.254, 7.282, 18.958], [10.302, 1.792, 15.092], [1.645, 1.423, 14.742], [10.322, 6.702, 15.454], [5.758, 1.192, 13.423], [5.388, 0.567, 15.276], [9.572, 7.388, 17.152], [9.781, 5.024, 13.519], [3.849, 3.729, 15.583], [2.684, 7.916, 14.712], [3.752, 1.807, 14.985], [3.184, 5.417, 15.803], [1.829, 3.356, 15.18], [9.229, 0.879, 16.982], [5.405, 4.218, 14.592], [2.105, 1.634, 12.852], [7.078, 0.667, 15.922], [0.835, 8.388, 14.902], [10.201, 4.264, 15.835], [4.943, 9.327, 14.825], [6.345, 5.048, 18.956]]}, "run_times": ["melt and quench of 2 cells with the learned potential PET-MAD, 64 runs (171 atoms): 2,318 to 5,538 s each on 4 vCPUs (AMD EPYC, Intel Xeon).", "r²SCAN relaxation, 128 runs (171 atoms): 137 to 704 s each on 16 vCPUs (AMD EPYC, Intel Xeon).", "HSE06 single point, 4 runs (171 atoms): 494 to 1,164 s each on 16 vCPUs (AMD EPYC, Intel Xeon)."]}